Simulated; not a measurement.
{"formula": "AlTaO4", "space_group": "Pbcn", "property": "surface energy and band edges", "of": {"face": "(0 0 1)", "termination": "2 O, with AlTa at 0.81 Å beneath it as cut"}, "method": {"name": "r²SCAN on a slab, with HSE06 for the band edges that are marked so", "program": "dft", "known_error": "In our tests on ten faces, ionisation energies were on average 0.4 eV off in HSE06 and 0.8 in r²SCAN, and up to 1.1 and 1.7 too low (MgO), and seven faces' affinities 0.3 and 0.4 eV off on average, and up to 0.9 and 1.2; the surface energy is untested."}, "notes": ["The cut breaks 7.9 Al–O (1.87 Å) and 7.9 Ta–O (2.01 Å) bonds per nm², for the two new faces together.", "The slab is bare and stoichiometric. A learned potential (PET-OMat) chose its cut and starting positions, from which r²SCAN relaxed it, with its middle held. A reconstruction may have been missed.", "The values leave out spin–orbit coupling.", "The remaining notes are on the crystal's structure and ground state.", "In a wide-gap oxide of Ti, V, Nb, Ta, Mo or W, the gap in r²SCAN is typically 0 to 15% below the measured edge of absorption, by our tests."], "values": {"surface_energy_J_per_m2": 1.35, "ionisation_energy_eV": 8.12, "electron_affinity_eV": 4.21, "ionisation_energy_hse06_eV": 8.93, "electron_affinity_hse06_eV": 3.93, "gap_at_face_eV": 3.9, "tensile_surface_stress_averaged_over_directions_N_per_m": 0.5, "outer_atoms_move_out_from_slab_middle_A": {"O": {"least": 0.0, "greatest": 0.15}}}, "structure": {"cell": {"a": 4.473, "b": 11.287, "c": 4.758}, "sites": [["Al", "4c", 0, 0.0652, 0.25], ["Ta", "4c", 0, 0.3319, 0.25], ["O", "8d", 0.2261, 0.1873, 0.081], ["O", "8d", 0.2329, 0.0574, 0.577]], "relaxed_in": "r²SCAN", "starting_structure": "a measured one from the Crystallography Open Database", "slab": {"atoms": 120, "thickness_A": 23.8, "surface_cell": {"a": 4.47, "b": 11.29, "gamma": 90.0}}}, "ground_state": {"method": "r²SCAN", "program": "dft", "energy_above_hull_meV_per_atom": 0, "magnetic_order": "none"}, "run_times": {"this_property": ["The learned potential PET-OMat, first guess at the structure, which DFT may not use (24 atoms): 10 s on 4 vCPUs (Intel Xeon).", "The learned potential PET-OMat, screening and relaxations of candidate slabs, 4 runs: from 46 s (at most 128 atoms, 1 face) to 9.3 min (at most 128 atoms, 14 faces) on 16 vCPUs, summing to 16 min.", "r²SCAN relaxation in a fixed cell, 6 runs (cell with vacuum): from 24 s (24 atoms, 16 k-points, 4 steps) to 9.3 min (120 atoms, 8 k-points, 5 steps) on 16 vCPUs (AMD EPYC), summing to 23 min.", "r²SCAN single point, 6 runs (cell with vacuum): from 13 s (72 atoms, 6 k-points) to 3.2 min (120 atoms, 10 k-points) on 16 vCPUs (AMD EPYC), summing to 5.3 min.", "r²SCAN single point, 6 runs: from 5 s (24 atoms, 75 k-points) to 30 s (72 atoms, 3 k-points, cell with vacuum) on 4 vCPUs (AMD EPYC), summing to 72 s.", "r²SCAN single point with band energies, 3 runs (cell with vacuum): from 28 s (48 atoms, 25 k-points, bands at 46 k-points) to 4.2 min (120 atoms, 10 k-points, bands at 21 k-points) on 16 vCPUs (AMD EPYC), summing to 7.1 min.", "r²SCAN single point with band energies, 2 runs (24 atoms, bands at 1 k-point): 5 s (30 k-points) and 15 s (36 k-points) on 4 vCPUs.", "HSE06 single point with band energies (24 atoms, 30 k-points, bands at 3 k-points): 81 s on 16 vCPUs (AMD EPYC).", "HSE06 single point, 3 runs (cell with vacuum): from 39 s (24 atoms, 9 k-points) to 16 min (72 atoms, 6 k-points) on 16 vCPUs, summing to 23 min.", "Together these used 20 vCPU-hours.", "These runs were for 3 cuts of its faces together."]}}